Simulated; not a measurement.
{"formula": "Y3RhZn2", "space_group": "Cmmm", "property": "phonon-limited electrical resistivity", "method": {"name": "Harmonic phonons and their coupling to the electrons by linear response in r²SCAN, without spin–orbit coupling, and then the Boltzmann equation, whose result our own script scales to the converged plasma energy", "program": "dft", "known_error": "In our tests it gave 0.35 to 1.6 times the measured resistivities of 37 compounds, and typically 0.85 times."}, "notes": ["The mesh of phonons stands for a supercell 13 Å wide. The electrons' smearing of 0.4 eV, with which the phonons were calculated, can hide a weak charge-density wave. For the sums over the Fermi surface, the phonons and their coupling were interpolated onto a much denser mesh.", "The resistivity that is given without an axis is the inverse of the conductivity's mean over directions, the mean free path is a mean too, and the plasma energy a root mean square.", "The mean free path isn't scaled to the converged plasma energy, and its convergence with the mesh for the Fermi surface wasn't checked. With an eighth of the points on the mesh for the Fermi surface, the resistivity comes out within 1%, and the wire's differs by under 1%. The full mesh's density of states is within 3% of the converged one. The phonons' own mesh wasn't refined. At q = (0, 0, 0.5), q = (0, 1, 0), q = (0.5, 0.5, 0) and q = (0.5, 0.5, 0.5) in the reciprocal axes of the cell that is given, where a distortion would double the primitive cell, the phonons are merely interpolated, so an instability there could be missed.", "In our tests on 20 superconductors, λ in r²SCAN was typically 1.5 times the value inferred from experiment."], "caution": "The crystal's structure or ground state is in some doubt; see the notes after the results.", "structure": {"cell": {"a": 4.957, "b": 14.875, "c": 7.045}, "sites": [["Y", "4k", 0, 0, 0.2437], ["Y", "8n", 0, 0.3303, 0.2397], ["Rh", "4i", 0, 0.164, 0], ["Zn", "2b", 0.5, 0, 0], ["Zn", "2c", 0.5, 0, 0.5], ["Zn", "4j", 0, 0.1662, 0.5]], "relaxed_in": "r²SCAN", "starting_structure": "a guess, made by putting other elements into another crystal's structure, and relaxing or resizing it with learned potentials"}, "values": {"resistivity_300K_microohm_cm": 41, "resistivity_by_axis_300K_microohm_cm": {"a": 39, "b": 40, "c": 44}, "resistivity_rise_300K_percent_per_K": 0.35, "resistivity_77K_microohm_cm": 7.9, "resistivity_of_8nm_wire_along_best_of_three_axes_300K_microohm_cm": 58, "current_weighted_mean_free_path_300K_nm": 4.9, "drude_lifetime_300K_fs": 10, "electronic_thermal_conductivity_by_wiedemann_franz_300K_W_per_m_K": 18, "plasma_energy_eV": 3.4, "plasma_energy_by_axis_eV": {"a": 3.5, "b": 3.5, "c": 3.2}, "root_mean_square_fermi_speed_1e6_m_per_s": 0.42, "states_of_both_spins_at_fermi_level_per_eV_per_atom": 0.54, "electron_phonon_coupling_lambda": 0.39, "transport_electron_phonon_coupling": 0.41, "phonon_energy_below_which_half_of_the_transport_coupling_lies_meV": 11, "phonon_energy_below_which_half_of_the_resistivity_at_77K_lies_meV": 9.9}, "ground_state": {"method": "r²SCAN", "program": "dft", "energy_above_hull_meV_per_atom": 7, "magnetic_order": "none"}, "notes_on_the_results": {"notes": ["In μΩ cm, the resistivity is 1207 times the transport coupling, λ_tr, over the square of the plasma energy in eV, times 0.98 for how fully 300 K excites the phonons, and times 0.99 for the rest: the current favours the states that scatter least, and the bands change within kT of the Fermi level. The rise with temperature and the value at 77 K are by Ziman's formula, which at 77 K lay 10 to 80% above the full Boltzmann equation in our tests.", "The wire is a square one along b, the best of three directions at right angles, whose walls scatter every electron diffusely. Wires in other directions may differ: in our two tests on cubic metals, they gave up to 7% more in NiAl, and about twice as much in ReO₃.", "The remaining notes are on the crystal's structure and ground state.", "Learned potentials relaxed some other structures of this formula and put them higher, and DFT didn't calculate them, so one may still be lower."]}, "run_times": {"this_property": ["r²SCAN single point (12 atoms, 48 k-points): 15 s on 4 vCPUs (Intel Xeon).", "r²SCAN single point (12 atoms, 360 k-points): 10 s on 16 vCPUs (Intel Xeon).", "r²SCAN relaxation (12 atoms, 144 k-points, 2 steps): 8 s on 16 vCPUs (Intel Xeon).", "r²SCAN DFPT electron–phonon coupling with its ground state, Boltzmann resistivity and Eliashberg equations (12 atoms, 162 k-points, 6-point q-mesh, 3,072-point fine k- and q-mesh): 85 min on 60 vCPUs (Intel Xeon).", "Together these used 85 vCPU-hours."]}}